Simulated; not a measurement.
{"formula": "Ba2SrAu", "space_group": "Cmcm", "property": "relaxed structure and formation energy", "method": {"name": "r²SCAN", "program": "dft", "known_error": "On layered and molecular crystals in our tests, it missed measured formation enthalpies by 0.09 eV per atom on average, and without dispersion forces made volumes 4% too large. Its competing phases and elements may have used any of our builds. Put on one zero, their energies agreed within 0.13 meV per atom in nine of ten, but about one magnetic run in fifty ended in another state."}, "notes": ["A learned potential took the relaxation's first steps, and DFT finished it. No distortion of lower symmetry was looked for, except any that an order of spins or orbitals brings, so the crystal may be unstable against one.", "The values with spin–orbit coupling rest on a further run, with no atom moved and the spins started along c. All the others leave it out.", "The hull is built from a list of measured and predicted phases of these elements, in the same method. Most of those were relaxed by a learned potential and then loosely by DFT, which in a few left the potential's cell as it was.", "In our tests the cohesive energies of 22 transition metals missed by 0.4 eV per atom on average, and a compound carries its elements' errors in proportion.", "The states at the Fermi level are averaged over about 0.1 eV.", "The formation energy is relative to bcc Ba, fcc Sr (ferromagnetic in r²SCAN, unlike the real metal; the moments lower that metal by about 8 meV per Sr atom) and fcc Au.", "r²SCAN can give a metal moments that are too large, or that the real one lacks, and can choose the wrong order."], "caution": "Some of these results are doubtful; see the notes after them.", "structure": {"cell": {"a": 4.417, "b": 14.663, "c": 11.398}, "sites": [["Ba", "8f", 0, 0.1405, 0.0747], ["Sr", "4c", 0, 0.4054, 0.25], ["Au", "4c", 0, 0.7515, 0.25]], "relaxed_in": "r²SCAN", "before_relaxation": {"source": "a calculated one from the Alexandria database", "space_group": "Cmcm", "cell": {"a": 4.449, "b": 14.723, "c": 11.252}, "sites": [["Ba", "8f", 0, 0.1408, 0.071], ["Sr", "4c", 0, 0.4097, 0.25], ["Au", "4c", 0, 0.7529, 0.25]]}}, "values": {"formation_energy_eV_per_atom": -0.418, "energy_above_hull_meV_per_atom": 24, "cohesive_energy_eV_per_atom": 2.74, "band_gap_eV": 0.0, "states_at_fermi_level_per_eV_per_atom": 0.94, "unenhanced_sommerfeld_coefficient_mJ_per_K2_per_mol_of_atoms": 2.22, "density_g_per_cm3": 5.03, "volume_Å3_per_atom": 46.14, "magnetic_order": "ferromagnetic", "kind_of_order_is_decided_in_this_method": false, "net_moment_μB_per_formula_unit": 0.35, "formation_energy_with_spin_orbit_eV_per_atom": -0.421, "band_gap_with_spin_orbit_eV": 0.0, "states_at_fermi_level_with_spin_orbit_per_eV_per_atom": 0.95, "dimensions_of_bonding": 2, "is_polar": false, "nearest_neighbours_Å": {"Sr–Au": 3.16, "Ba–Au": 3.39}, "neighbours": {"Ba": "3 Au (2 at 3.39 and 1 at 4.03 Å, the nearest two 81° apart), 3 Ba (1 at 4.00 and 2 at 4.25 Å) and 3 Sr (2 at 4.36 and 1 at 4.37 Å)", "Sr": "2 Au at 3.16 Å (89° apart) and 6 Ba (4 at 4.36 and 2 at 4.37 Å)", "Au": "2 Sr at 3.16 Å and 6 Ba (4 at 3.39 and 2 at 4.03 Å)"}, "lowest_mixture_of_other_formulas": [{"formula": "Ba3Au", "space_group": "P6_322", "share_of_atoms": 0.587, "formation_energy_eV_per_atom": -0.436, "structure_is_from": "our own calculations"}, {"formula": "Sr7Au3", "space_group": "P6_3mc", "share_of_atoms": 0.344, "formation_energy_eV_per_atom": -0.537, "structure_is_from": "the Materials Project"}, {"formula": "Ba13Sr2", "space_group": "P-1", "share_of_atoms": 0.069, "formation_energy_eV_per_atom": -0.022, "structure_is_from": "Alexandria"}], "energy_above_that_mixture_meV_per_atom": 24}, "notes_on_the_results": {"notes": ["The strongest bonds, judged by their lengths, form layers, and the shortest contact between those is Ba–Ba at 4.46 Å.", "Another structure of this formula, one from Alexandria in space group Pnna, lies 12 meV per atom below the crystal. That structure has a formation energy of −0.431 eV per atom and 51.5 Å³ per atom, and is listed with 16 atoms in its primitive cell. On its own mesh of k-points, that structure's gap is zero in r²SCAN.", "The magnetic order is undecided, since no order with opposed spins was tried.", "The Ba–Ba contact of 4.46 Å isn't counted as a bond, but is at most 5% longer than the bonds in Ba metal, so the crystal's bonding may well be three-dimensional after all."]}, "run_times": {"relaxation_and_ground_state": ["The learned potential PET-MAD, first guess at the structure, which DFT may not use (8 atoms): 18 s on 4 vCPUs (AMD EPYC).", "r²SCAN single point, 4 runs (8 atoms): from 11 s (96 k-points, light settings) to 37 s (96 k-points, spin-polarised, light settings) on 4 vCPUs (AMD EPYC), summing to 1.8 min.", "r²SCAN relaxation, 4 runs (8 atoms): from 15 s (120 k-points, 7 steps) to 69 s (288 k-points, spin-polarised, 6 steps) on 16 vCPUs (AMD EPYC), summing to 2.5 min.", "r²SCAN single point with band energies (8 atoms, 288 k-points, bands at 140 k-points, spin-polarised): 43 s on 16 vCPUs (AMD EPYC).", "r²SCAN single point with density of states (8 atoms, 81 k-points, 648-point k-mesh for the density of states, spin-polarised): 21 s on 16 vCPUs (AMD EPYC).", "r²SCAN+SOC single point with density of states (8 atoms, 81 k-points, 648-point k-mesh for the density of states): 74 s on 16 vCPUs (AMD EPYC).", "Together these used 86 vCPU-minutes."]}}